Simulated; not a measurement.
{"formula": "LiIO3", "space_group": "P6_3", "property": "Bader charges", "method": {"name": "r²SCAN, with Bader's analysis of the density", "program": "our DFT code", "known_error": "In our tests on over 100 crystals, our DFT code's and VASP's mean charges of an element differed by 0.01 e in the median, and by about 0.3 e at most, in perchlorates, where our DFT code's match a calculation with all the electrons."}, "notes": ["A Bader charge is not an oxidation state: in a salt it's usually smaller, and in an alloy it also counts how the atoms share the space.", "Our own script averages the atoms' charges, and gives any maximum of the density on a bond between two like atoms of a non-metal or metalloid to those atoms.", "The values leave out spin–orbit coupling.", "The remaining notes are on the crystal's structure and ground state.", "The gap in r²SCAN is typically 20 to 30% too narrow, by our tests."], "structure": {"cell": {"a": 5.477, "c": 5.142}, "sites": [["Li", "2a", 0, 0, 0], ["I", "2b", "1/3", "2/3", 0.0716], ["O", "6c", 0.0956, 0.7551, 0.2376]], "relaxed_in": "r²SCAN", "starting_structure": "a measured one from the Crystallography Open Database"}, "values": {"mean_charges_e": {"Li": 0.91, "I": 2.7, "O": -1.2}, "mean_basin_volumes_Å3": {"Li": 3.0, "I": 17.0, "O": 15.6}}, "ground_state": {"method": "r²SCAN", "program": "our DFT code", "energy_above_hull_meV_per_atom": 0, "magnetic_order": "none"}, "run_times": {"this_property": ["Our DFT code, r²SCAN single point with Bader charges (10 atoms, 392 k-points): 9 s on 4 vCPUs (AMD EPYC)."]}}